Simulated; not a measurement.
{"film": "amorphous In–Ga–Zn oxide (In:Ga:Zn = 3:2:1)", "defect": "an oxygen vacancy", "method": "Plane-wave PAW DFT in VASP 6.6.1, with the potentials In_d, Ga_d_GW, Zn, O and H, at 450 eV, in a periodic amorphous cell of about 72 metal atoms, made self-consistent at the one k-point (¼, ¼, ¼). Each run begins with a rough one in PBEsol, which in a charged cell gives a BRMIX warning, as it starts from neutral atoms. Every run is a single point at a structure that r²SCAN relaxed in our DFT code, in a cell that a learned potential had quenched. A defect's structure is a minimum from a search about one site. It needn't be the lowest there, nor its charge the stable one. The cell has one defect for about 100 O, and a uniform background cancels any charge. Its O are matched to the perfect film's by the least movement, which also names any vacant site, and a distance from the defect is from the nearest of that site and its H. r²SCAN and LAK are meta-GGAs, and HSE06 is a screened hybrid. A quadrupole coupling, as NMR sees it, is C_Q = eQV_zz/h, where V_zz is the largest principal value in size of the electric field gradient at the nucleus, with the atoms at rest and no spin. η is that tensor's asymmetry, from 0 to 1, and near 1 the sign of C_Q means little. Q is 2.85783 for ²H, −25.58 for ¹⁷O, 772 for ¹¹⁵In, 107 for ⁷¹Ga and 122 for ⁶⁷Zn, in mb (Pyykkö, Mol. Phys. 116, 1328, 2018), the last good to 8%. The cores are frozen, so their polarisation is left out. The atoms described are any H, any hydroxyl's O, the nearest metal to any H on metal and, where electrons are trapped, the nearby metal or pair of metals whose spheres gain most s electrons in r²SCAN. Beside an H, those must also match the metals that hold the electrons in our DFT code. If that leaves no O or no metal, the most changed one is added, which is that within 4 Å whose 1s level the defect moves most, up or down. In, Ga and Zn count as bonded to O within 2.65, 2.35 and 2.5 Å, and to H within 2.45, 2.2 and 2.25, and H to O within 1.3.", "film's_making": "The film is modelled by 8 cubic, periodic and stoichiometric cells of 174 atoms, with no surface and no hydrogen of their own. A learned potential cooled each from a melt, at 10 K/ps from 1,900 to 700 K, at no pressure. r²SCAN relaxed the cells to zero pressure, though a cube keeps a shear stress of about 1 GPa, and aged them: it put a vacancy (neutral, and +2) or a proton at each O, or a hydride beside each metal atom, relaxed, undid that and relaxed again, and kept any form that was over 0.04 eV lower with no O–O or metal–metal bond. A wider search can still find lower ones. A sputtered or ALD film isn't made so, and its structure may differ.", "known_errors": "Against PySCF's r²SCAN with all electrons in 11 small molecules, the gradients at In, Ga and Zn were on average 10 to 12% too small with the usual potentials, and 2 to 4% with semicore ones, which free the next s and p shells. With either they were about 4% too small at O, and 3% too large at H. In four cells of amorphous InGaZnO₄, semicore potentials raised In's by 10%, Ga's by 9% and Zn's by 4%. No value here is corrected for that. In five defects' cells with the usual potentials, a cutoff of 600 eV or four k-points moved an element's in r²SCAN by under 1% on average. No larger cell was tried, and no second code has repeated a film.", "lab_check": "Against seven measured couplings of Zn, Ga and O in crystalline oxides and hydroxides, r²SCAN's median miss was 20%, which misses our bar of 15%, LAK's 20% and HSE06's 18%. r²SCAN's were 20 to 26% too small at three Ga, 43% at the one Zn, and up to 17% too large at three O. With semicore potentials, which we tried afterwards, its median miss was 18%. We found none at In or H, or in a film.", "series": "Quadrupole couplings: oxygen vacancies in amorphous In–Ga–Zn oxide (In:Ga:Zn = 3:2:1)", "cell": {"name": "cell 2, site 109", "atoms_with_no_defect": "In36 Ga24 Zn12 O102", "side_Å": 13.08, "film's_density_g/cm³": 6.15}, "charge": "0", "metals_about_the_vacant_site_in_the_perfect_film": "In3Ga", "atoms_within_4_Å_of_the_defect_or_described_below,_by_their_numbers_in_this_cell,_xyz_in_Å": "the vacant site: 0.00 0.00 0.00; In 13: -1.07 0.27 0.91; Ga 37: 1.04 1.63 -0.72; In 21: -0.83 -0.60 -2.09; O 113: 0.24 -1.63 1.75; O 125: 1.36 1.60 1.35; O 126: 2.44 0.26 -0.65; In 26: 2.16 -1.19 0.87; O 152: 0.27 1.18 -2.39; O 99: -0.41 2.82 -0.12; O 119: -1.24 -2.39 -1.07; O 77: -2.58 0.63 -1.65; O 135: 0.90 -1.67 -2.71; O 158: -3.15 -0.48 0.92; O 144: -1.35 1.62 2.57; Zn 69: -0.91 -3.06 0.98; Zn 64: 0.06 2.97 1.82; In 35: 0.79 -3.33 -1.52; O 132: 2.30 -3.10 0.02; O 109: 2.22 3.04 -1.18; Ga 53: 2.88 1.44 2.29", "about_this_form": ["In r²SCAN this form's highest filled level lies over the conduction edge or within 0.3 eV of it, so in a larger cell the band may take its electrons."], "nuclei": [{"nucleus": "¹⁷O of atom 113", "is": "the most changed O within 4 Å", "neighbours_(and_how_many_O_each_metal_has)": "Zn at 1.99 Å (4 O), In at 2.16 Å (5 O), In at 2.17 Å (6 O), In at 2.46 Å (3 O)", "from_the_defect_Å": 2.4, "in_the_perfect_film": "Zn at 1.94 Å (4 O), In at 2.09 Å (5 O), In at 2.10 Å (5 O)", "moved_from_there_Å": 0.77, "in_the_perfect_film_in_r²SCAN": {"C_Q_MHz": 5.32, "η": 0.57}, "C_Q_MHz": {"r²SCAN": -2.19, "LAK": -2.16, "HSE06": 2.47}, "η": {"r²SCAN": 0.97, "LAK": 0.88, "HSE06": 0.91}}, {"nucleus": "¹¹⁵In of atom 13", "is": "a metal with a share of the trapped electrons", "neighbours": "O at 2.16, 2.21 and 2.46 Å; nearest metal Ga at 3.00 Å", "from_the_defect_Å": 1.43, "in_the_perfect_film": "O at 2.13, 2.13, 2.15, 2.18, 2.21 and 2.29 Å; nearest metal Ga at 3.01 Å", "moved_from_there_Å": 1.07, "s_electrons_gained_in_r²SCAN": 0.27, "in_the_perfect_film_in_r²SCAN": {"C_Q_MHz": 141, "η": 0.48}, "C_Q_MHz": {"r²SCAN": 273, "LAK": -281, "HSE06": 286}, "η": {"r²SCAN": 0.94, "LAK": 0.98, "HSE06": 0.98}}], "other_atoms_within_4_Å": {"columns": "the atom (and its neighbours), its distance from the defect in Å, C_Q in MHz in the perfect film in r²SCAN, the same here in r²SCAN, LAK and HSE06, and η here in r²SCAN", "rows": ["Ga 37 (5 O, was 6 O) 2.06 7.0 9.3 9.1 9.6 0.40", "In 21 (5 O, was 6 O) 2.33 -121 205 198 213 0.70", "O 125 (Ga2Zn) 2.49 4.02 -4.07 -3.90 -4.23 0.63", "O 126 (In2GaZn) 2.54 3.99 4.56 4.26 4.72 0.38", "In 26 (5 O) 2.62 -178 198 197 206 0.68", "O 152 (InGa2) 2.68 -4.66 -5.13 -4.89 -5.30 0.97", "O 99 (InGaZn, was In2GaZn) 2.85 -2.97 -4.23 3.97 4.51 1.00", "O 119 (In3Zn, was In3) 2.90 4.61 2.84 2.58 3.04 0.92", "O 77 (In2Ga, was In3Ga) 3.12 2.26 3.22 2.97 3.38 0.78", "O 135 (In2Ga) 3.31 5.23 5.58 5.08 5.87 0.41", "O 158 (InGa2) 3.32 6.29 6.03 5.71 6.17 0.77", "O 144 (In2GaZn) 3.33 -3.73 -2.80 -2.67 -2.94 0.59", "Zn 69 (4 O) 3.34 24.3 23.9 24.5 24.4 0.56", "Zn 64 (5 O) 3.48 24.8 18.2 18.4 17.9 0.40", "In 35 (5 O) 3.75 -214 -268 -264 -285 0.65", "O 132 (In3Zn) 3.87 3.97 3.86 3.59 4.09 0.20", "O 109 (In3Ga) 3.95 1.93 1.92 1.79 2.05 0.46", "Ga 53 (4 O) 3.95 23.5 24.9 25.2 26.2 0.41"]}, "run_times": ["r²SCAN ground state, with core levels and field gradients, in VASP, 2 runs (173 to 174 atoms): 671 to 953 s each on 16 vCPUs (Intel Xeon).", "LAK ground state, with core levels and field gradients, in VASP (173 atoms): 728 s on 16 vCPUs (Intel Xeon).", "HSE06 ground state, with core levels and field gradients, in VASP (173 atoms): 2,237 s on 16 vCPUs (AMD EPYC)."]}